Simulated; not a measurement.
{"formula": "CsLiMoO4", "space_group": "F-43m", "property": "spin–orbit splittings at the band edges", "method": {"name": "r²SCAN with spin–orbit coupling", "program": "dft", "known_error": "In our tests on 11 semiconductors with no atom heavier than tellurium, r²SCAN's split-off energies were typically 5% under the measured ones (in Carrier and Wei, arXiv:cond-mat/0403409), while its gaps are usually too narrow, and its spin splittings have had only one test against measurement (Sakano et al., arXiv:1205.3005)."}, "notes": ["The bands, and so the gap, were made self-consistent with spin–orbit coupling, with no atom moved.", "The remaining notes are on the crystal's structure and ground state.", "A real form can lie above another if it is made at high pressure or temperature. DFT can also misrank two forms, as r²SCAN puts rutile above anatase, and hcp Co above bcc.", "In a wide-gap oxide of Ti, V, Nb, Ta, Mo or W, the gap in r²SCAN is typically 0 to 15% below the measured edge of absorption, by our tests."], "caution": "The crystal's structure or ground state is in some doubt; see the notes after the results.", "values": {"r²SCAN_gap_without_the_coupling_eV": 4.91, "r²SCAN_gap_with_the_coupling_eV": 4.91, "valence_top_at": "Γ", "conduction_bottom_at": "X", "valence_spin_splitting_meV": 0, "conduction_spin_splitting_meV": 0, "conduction_spin_splitting_coefficient_α_eV_Å": 0.08}, "measured": ["Measured: optical gap 4.2 eV (single crystal, optical absorption edge)."], "structure": {"cell": {"a": 8.415}, "sites": [["Cs", "4a", 0, 0, 0], ["Li", "4c", 0.25, 0.25, 0.25], ["Mo", "4b", 0.5, 0.5, 0.5], ["O", "16e", 0.379, 0.379, 0.379]], "relaxed_in": "r²SCAN", "starting_structure": "a calculated one from the Materials Project"}, "ground_state": {"method": "r²SCAN", "program": "dft", "energy_above_hull_meV_per_atom": 7, "magnetic_order": "none"}, "notes_on_the_results": {"notes": ["Without the coupling, neither edge is a threefold level that lies clear of the other bands, so no split-off energy is given.", "Spins at the valence edge: the band's two branches lie within 1 meV of each other. At Γ the level is fourfold, or nearly, so no one linear coefficient describes it.", "Spins at the conduction edge: the band's two branches lie within 1 meV of each other. Near X they part by 2αk, with a linear coefficient α of 0.08 eV Å across [1 0 0] and next to nothing along it. The spins turn the opposite way to k as k goes round the point, in Dresselhaus's pattern. Their component along any one axis makes up at most 50% of their squared length, with each direction of k weighted by its splitting squared. The points that are equivalent to it, or nearly, have other axes, and over them all the share is 33%. Rashba's pattern makes up 0% of the spins' squared length, with the same weights.", "The remaining notes are on the crystal's structure and ground state.", "The crystal lies 7 meV per atom above another structure of this formula, one from OQMD in space group Cc."]}, "run_times": {"this_property": ["r²SCAN+SOC single point with band energies (7 atoms, 4×4×4 k-mesh, with a search for the band edges over many further k-points): 9 s on 16 vCPUs (AMD EPYC)."]}}